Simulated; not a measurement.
{"formula": "SrCa5S6", "space_group": "C2/m", "property": "self-trapping of a carrier as a small polaron", "of": {"carrier": "hole"}, "method": {"name": "r²SCAN supercell at one k-point, searched from several distortions in PBEsol, with the carrier's self-interaction avoided by taking its energy from an orbital of the distorted, neutral cell and its forces from a run with a twentieth of it, and corrected for the cell's size", "program": "VASP 6.6.1, with our DFT code for the permittivities, and pydefect 0.10.1 for the correction", "known_error": "In 34 cases in oxides and halides, of which only three were free holes, it agreed with measurement on whether a carrier traps itself."}, "notes": ["A starting distortion around a single atom was calculated for S, and for no other element.", "Only a few of the crystal's bonds and sites were distorted, so a trap elsewhere isn't ruled out.", "The remaining notes are on the crystal's structure and ground state.", "The gap in r²SCAN is typically 20 to 30% too narrow, by our tests."], "structure": {"cell": {"a": 7.053, "b": 12.215, "c": 7.05, "beta": 109.49}, "sites": [["Sr", "2a", 0, 0, 0], ["Ca", "2d", 0, 0.5, 0.5], ["Ca", "4g", 0, 0.3331, 0], ["Ca", "4h", 0, 0.1664, 0.5], ["S", "4i", 0.2561, 0, 0.7447], ["S", "8j", 0.2446, 0.3294, 0.746]], "relaxed_in": "r²SCAN", "starting_structure": "a calculated one from the Alexandria database"}, "values": {"trapping_energy_eV": 0.0}, "ground_state": {"method": "r²SCAN", "program": "our DFT code", "energy_above_hull_meV_per_atom": 10, "magnetic_order": "none"}, "notes_on_the_results": {"notes": ["The supercell has 48 atoms, and its images lie 10.8 Å apart. In that cell, at one mean-value k-point, away from Γ, VASP relaxed four starting distortions with PBEsol, and then with r²SCAN the lowest that stayed localised and the likeliest that didn't. In r²SCAN, at that k-point, the undistorted cell's highest filled orbital is 95% on S, counting only what lies within spheres about the atoms.", "No self-trapped hole was found. Held on a single S (one with 5 Ca and 1 Sr neighbours), it costs 0.19 eV more than a free hole at the valence-band top, and is on the verge of spreading out. So the trapping energy is given as 0. A large polaron, wider than the cell, isn't ruled out."]}, "run_times": {"this_property": ["Our DFT code, r²SCAN single point (12 atoms, 36 k-points): 7 s on 4 vCPUs (AMD EPYC).", "Our DFT code, r²SCAN DFPT Γ-point phonons, permittivity and Born charges with their ground state (12 atoms, 36 k-points, further k-points of its own for the field's response): 26 s on 16 vCPUs (AMD EPYC).", "pydefect, finite-size charge corrections, 6 runs: 3 to 5 s each on 4 vCPUs (AMD EPYC), summing to 23 s."]}}